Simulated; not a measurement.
{"step": "CH3C(CH2)O* → CH3C(CH)O* + H*", "face": "TiN(100)", "about": "Part of a network of reactions for the thermal atomic layer deposition of TiN on itself. The slab was cut from the crystal at rev-vdW-DF2's lattice (a = 4.230 Å), and is 6.4 Å thick, with its lowest 50% of atoms held and N and Ti outermost. In rev-vdW-DF2 it had the lowest surface energy of 6 endings with the film's own formula, of 6 low-index faces that aren't polar, each in its smallest cell. In rev-vdW-DF2's tests of this slab with Cl, CO and an adatom, a finer k-mesh than the energies' moved an energy of adsorption by up to 0.03 eV (1.4%), a wider cell (where the site was the same) by 0.010 eV (0.5%), and more held layers by 0.12 eV (6.2%), where the percentages are of those energies' mean size. Its low work function can bring the program's warning of density in the vacuum, but 7.5 Å more vacuum moved the energies of NH₃, NH₂ and Br by under 0.001 eV (0.1% of their binding). Vibrations are taken on a rigid slab, so by the reduced mass the stretch of a bond to one of its N, other than H's, can be a quarter or more too low.", "method": "Plane-wave PAW DFT in our DFT code. rev-vdW-DF2 made the structures and vibrations, from starts that learned potentials proposed, and r²SCAN+rVV10, optB88-vdW and RPBE are single points on those structures. optB88-vdW is close kin to rev-vdW-DF2, so their agreement shows little, and RPBE has no dispersion, so it binds large fragments too weakly. A star marks what is adsorbed. Each fragment is alone in its cell on a clean face, where a film that grows is crowded and rough. Energies are electronic, with no zero-point energy unless they say so. The slab is Ti48N48, with its lowest 48 atoms held, in a cell of 1.07 nm² by 25 Å, with a dipole correction. Its k-mesh is 2×2 shifted for structures and 3×3 for energies, which are extrapolated from a Gaussian smearing of 0.2 eV. Each energy had a search for lower electronic states. rev-vdW-DF2's also tested for a magnet, and the other methods have spin only where it found one. Wavenumbers are with the slab held still, so by the reduced mass the stretch of a bond to one of its atoms is too low, by up to about half where that atom is much the lighter. Reactants and products are each at their lowest found, and apart, from runs that aren't among those timed here. Atoms count as bonded within 1.22 times the sum of their covalent radii plus 0.1 Å, and hollows of different stacking aren't told apart.", "search": "The learned potential PET-MAD began 18 scans and 40 guesses with the bonds half made, and refined the lowest, which it also tried at 24 other places. Another learned potential climbed from 32 copies of the lowest tops. DFT tried 1 of the lowest paths, and a lower one may exist. Moves between sites and conformers are taken to be faster than the step. One calculator jumped between all these structures, which is the likely cause of any warning on its trajectory's energy.", "known_errors": ["Against 15 barriers of small molecules on Ru, Rh, Ir and NiAl, derived from measurements (three are those of functionals that match molecular beams, one of them RPBE), the mean absolute error was 0.41 eV (46% of the mean size) in rev-vdW-DF2, 0.50 (55%) in r²SCAN+rVV10, 0.35 (39%) in optB88-vdW and 0.16 (18%) in RPBE. On average rev-vdW-DF2 put the 7 from the gas 0.56 eV (77%) too low, the 5 splittings on the surface 0.29 eV (31%) too low and the 3 recombinations 0.28 eV (22%) too high. In rev-vdW-DF2, 29 differences between them of over 0.2 eV (0.87 on average) were 58% off, and 86% had the right sign. So rev-vdW-DF2 missed our pass mark (0.2 eV and 25%, with differences under 50% off and 85% right in sign). RPBE met it. Trends between faces are barely tested. No measured case had a halogen, a precursor or a large ligand, or was on Mo or a silicide.", "A random 162 steps were searched again on PET-MAD alone, about three times as hard and from another seed. In rev-vdW-DF2 its top was over 0.1 eV lower (about 14% of a typical barrier) in 24, and that much higher in 11. Only 10 of the lower ones were converged saddles that lead to the products, and those were at most 0.5 eV lower.", "As a test of the program alone, VASP made r²SCAN+rVV10 single points on the same structures for 1099 steps of smaller fragments without spin. Its barriers differed from our DFT code's by a mean 0.004 eV (0.6% of their mean size), and by at most 0.03."], "outcome": "The top is a saddle that was converged on DFT's forces, with a negative curvature along its mode. DFT relaxations from its two sides gave the structures before and after it. Those could stop at 0.05 eV/Å, so either may be a shelf and no true minimum.", "top_above_the_reactants_eV": {"rev-vdW-DF2": 1.32, "r²SCAN+rVV10": 1.34, "optB88-vdW": 1.4, "RPBE": 1.27, "range": "0.13 eV, 10% of their mean size (0.08 eV without RPBE)"}, "reaction_energy_eV": {"rev-vdW-DF2": 1.07, "r²SCAN+rVV10": 0.91, "optB88-vdW": 0.98, "RPBE": 0.88, "range": "0.19 eV, 20% of their mean size (0.16 eV without RPBE)", "signs": "agree"}, "rates": {"about": "By transition-state theory, at kT/h over the highest in free energy of the top and the two sides, with no tunnelling, diffusion or count of equivalent paths. Where two fragments meet, a constant is per site, and is to be multiplied by both coverages. The adsorbate's atoms vibrate harmonically on a rigid slab, with imaginary modes and those under 50 cm⁻¹ raised to that, which understates the entropy of what is loosely bound.", "°C": [200, 300, 400], "forward": {"rev-vdW-DF2_zero_point_change_to_the_top_eV": -0.12, "rev-vdW-DF2_prefactor_over_the_top_at_300_°C_per_s": "2.4e+12", "log10_rate_constant_per_s": {"rev-vdW-DF2": [-0.4, 1.9, 3.4], "r²SCAN+rVV10": [-0.6, 1.7, 3.3], "optB88-vdW": [-1.2, 1.2, 2.9], "RPBE": [0.1, 2.3, 3.8], "range": [1.3, 1.1, 0.9], "range_without_RPBE": [0.8, 0.7, 0.5]}}, "backward": {"rev-vdW-DF2_zero_point_change_to_the_top_eV": 0.03, "rev-vdW-DF2_prefactor_over_the_top_at_300_°C_per_s": "3.8e+12", "log10_rate_constant_per_s": {"rev-vdW-DF2": [9.6, 10.1, 10.5], "r²SCAN+rVV10": [7.7, 8.5, 9.1], "optB88-vdW": [7.8, 8.7, 9.2], "RPBE": [8.1, 8.9, 9.4], "range": [1.9, 1.6, 1.4], "range_without_RPBE": [1.9, 1.6, 1.4]}}}, "in_rev-vdW-DF2": {"apart": {"CH3C(CH2)O*": "C to 1 Ti; O to 1 Ti", "CH3C(CH)O*": "C to 1 Ti; O to 1 Ti", "H*": "H to 1 Ti"}, "along_the_path": {"before": {"eV_against_the_top_on_the_structures_mesh": -1.33, "parting_C1–H3_Å": 1.09, "bonded": "C to 1 Ti; O to 1 Ti"}, "top": {"eV_against_the_top_on_the_structures_mesh": 0.0, "parting_C1–H3_Å": 1.57, "bonded": "C to 1 Ti; H to 1 N and 1 Ti; O to 1 Ti"}, "after": {"eV_against_the_top_on_the_structures_mesh": -0.04, "parting_C1–H3_Å": 1.89, "bonded": "C to 1 Ti; H to 1 N; O to 1 Ti"}}, "at_the_top": {"bonds_to_the_slab_Å": {"C1–Ti(s)": [2.2], "H3–N(s)": [1.19], "H3–Ti(s)": [2.02], "O9–Ti(s)": [1.95]}, "own_bonds_Å": {"C1–H2": 1.1, "C1–C4": 1.38, "C4–C5": 1.51, "C5–H6": 1.1, "C5–H7": 1.1, "C5–H8": 1.1, "C4–O9": 1.33}, "bader_charge_e": -0.68, "bader_charges_e": {"C1": -0.48, "H2": -0.01, "H3": 0.35, "C4": 0.58, "C5": 0.03, "H6": 0.01, "H7": 0.0, "H8": 0.01, "O9": -1.16}, "work_function_eV": {"clean": 3.17, "with_it": 3.46}, "d_band_centre_of_the_bonded_atoms_when_clean_eV": 0.79, "largest_move_of_a_slab_atom_Å": 0.23, "wavenumbers_cm-1": "631i 61 135 137 188 234 319 372 536 583 644 734 906 986 1009 1012 1127 1269 1342 1389 1418 1422 1477 2939 2990 3001 3041", "structure_Å": "C1 0.00 0.00 2.13; H2 -0.58 0.62 2.82; H3 1.05 0.45 1.05; C4 0.89 -0.87 2.72; C5 1.03 -1.08 4.20; H6 2.06 -0.86 4.52; H7 0.33 -0.46 4.77; H8 0.85 -2.14 4.44; O9 1.75 -1.59 2.00; Ti(s) -0.62 -0.01 0.02; N(s) 1.60 0.48 0.00; Ti(s) 1.97 -1.70 0.07"}}, "run_times": ["a search for a fragment's poses with the learned potential PET-MAD (105 atoms): 543 s on 16 vCPUs (Intel Xeon).", "a search for a step's saddles with the learned potential PET-MAD (105 atoms): 707 s on 16 vCPUs (AMD EPYC).", "rev-vdW-DF2 search for a saddle and its ends in our DFT code, with the learned potential PET-MAD choosing the steps (105 atoms): 526 s on 16 vCPUs (Intel Xeon).", "rev-vdW-DF2 relaxation of a slab in our DFT code (96 atoms): 72 s on 16 vCPUs (Intel Xeon).", "rev-vdW-DF2 single point on a slab in our DFT code, with a search for lower electronic states, 3 runs (96 to 105 atoms): 53 to 374 s each on 16 vCPUs (AMD EPYC, Intel Xeon).", "r²SCAN+rVV10 single point on a slab in our DFT code, with a search for lower electronic states, 2 runs (96 to 105 atoms): 141 to 344 s each on 16 vCPUs (AMD EPYC, Intel Xeon).", "optB88-vdW single point on a slab in our DFT code, with a search for lower electronic states, 2 runs (96 to 105 atoms): 53 to 91 s each on 16 vCPUs (AMD EPYC).", "RPBE single point on a slab in our DFT code, with a search for lower electronic states, 2 runs (96 to 105 atoms): 80 to 125 s each on 16 vCPUs (AMD EPYC, Intel Xeon).", "searches for saddles and their ends with a learned potential, and not DFT (105 atoms): 19 s on one shared H100.", "rev-vdW-DF2 force constants of an adsorbate by finite differences in our DFT code, 2 runs (105 atoms): 655 to 1,536 s each on 16 vCPUs (AMD EPYC, Intel Xeon)."]}